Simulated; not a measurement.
{"formula": "Ca2FePt3Si4", "space_group": "P-4m2", "property": "magnetic ordering temperature, exchange couplings and magnons", "method": {"name": "r²SCAN linear response, with a classical Monte Carlo", "program": "The DFT code and UppASD 6.0.2"}, "notes": ["The spins are turned slightly, with all the electrons free to relax, and the energy is mapped on E = −Σ J e·e over pairs of unit vectors, so a positive J favours parallel spins.", "The Curie–Weiss temperature is much rougher than an ordering temperature, and can have the wrong sign where couplings compete.", "A coupling's neighbours are the number of such pairs that an atom of its first site has, on average.", "The values leave out spin–orbit coupling.", "The remaining notes are on the crystal's structure and ground state.", "r²SCAN puts the magnetic metals Cr, Fe and Co too low in energy beside many of their compounds, so one that has been made can seem unstable, most of all where that element is among its competing phases.", "r²SCAN can give a metal moments that are too large, or that the real one lacks, and can choose the wrong order."], "caution": "Some of these results are doubtful; see the notes after them.", "structure": {"cell": {"a": 4.126, "c": 10.039}, "sites": [["Ca", "2g", 0, 0.5, 0.2493], ["Fe", "1a", 0, 0, 0], ["Pt", "1b", 0.5, 0.5, 0], ["Pt", "2g", 0, 0.5, 0.6274], ["Si", "1c", 0.5, 0.5, 0.5], ["Si", "1d", 0, 0, 0.5], ["Si", "2g", 0, 0.5, 0.8722]], "relaxed_in": "r²SCAN", "starting_structure": "a calculated one from the Alexandria database"}, "values": {"neel_temperature_K": 319, "mean_field_temperature_K": 449, "curie_weiss_temperature_K": -186, "model_keeps_the_order": true, "magnon_bandwidth_meV": 130, "fastest_magnon_speed_km_per_s": 48, "mean_spins_with_what_they_induce_μB": {"Fe": 2.36}, "chief_couplings": [{"pair": "Fe–Fe", "distance_Å": 4.13, "neighbours": 4, "spins": "opposed", "J_meV": -17.9}, {"pair": "Fe–Fe", "distance_Å": 5.84, "neighbours": 4, "spins": "parallel", "J_meV": 6.2}, {"pair": "Fe–Fe", "distance_Å": 8.25, "neighbours": 4, "spins": "parallel", "J_meV": 1.9}, {"pair": "Fe–Fe", "distance_Å": 9.23, "neighbours": 8, "spins": "opposed", "J_meV": -0.9}, {"pair": "Fe–Fe", "distance_Å": 11.61, "neighbours": 8, "spins": "parallel", "J_meV": 0.8}, {"pair": "Fe–Fe", "distance_Å": 11.67, "neighbours": 4, "spins": "parallel", "J_meV": -1.6}]}, "ground_state": {"method": "r²SCAN", "program": "dft", "energy_above_hull_meV_per_atom": 19, "magnetic_order": "antiferromagnetic"}, "notes_on_the_results": {"notes": ["In this calculation it is a metal.", "All of one atom's couplings add up to: Fe +116 meV. In such a sum each counts as positive where it favours this order. The model fades them out between 12 and 24 Å, and each sum is of the faded ones, though the chief couplings are given whole. In the model, parallel spins lie 82 meV per spin above this order, with the structure held.", "In the model this order is stable against every small turn, so no spiral, canting or other order lies lower.", "The magnons are from linear spin-wave theory without anisotropy. The long waves' speed in the slowest direction couldn't be settled. The higher magnons would be broadened by the electrons' spin flips.", "The response is on a k-mesh of 405 points, with a smearing of 0.1 eV.", "A metal's distant couplings converge slowly. In our test on 142 metals of up to 16 atoms, by the force theorem, a k-mesh 1.5 times as fine, with the couplings faded out by 36 Å, changed the mean-field temperature by a median 1%. It changed those stiffnesses and magnon speeds that we would give as values by a median 3%, and one in ten by over 14%, and it reversed the order's stability against small turns in 9 of the metals."]}, "run_times": {"this_property": ["r²SCAN single point (20 atoms, 75 k-points, spin-polarised, light settings): 29 s on 4 vCPUs (AMD EPYC).", "r²SCAN single point with exchange couplings (20 atoms, 405 k-points, spin-polarised): 21 min on 16 vCPUs (Intel Xeon).", "UppASD, classical Heisenberg Monte Carlo temperature scan with the model's ground state and spin waves (2 spins and 352 couplings per cell, supercells of some thousands of spins): 3.4 min on 2 vCPUs (AMD EPYC).", "Together these used 5.6 vCPU-hours."]}}